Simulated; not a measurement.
{"formula": "Hg3Se2Br2", "space_group": "C2/m", "property": "an insulator's quasiparticle gap, with spin–orbit coupling", "method": {"name": "G₀W₀ with spin–orbit coupling, starting from the crystal as relaxed in r²SCAN+rVV10", "program": "dft", "run_in": "G₀W₀ with spin–orbit coupling", "as_run": ["G₀W₀ from r²SCAN, by the DFT code, on the structure that r²SCAN+rVV10 relaxed in the DFT code, with the screening's full dependence on frequency and without phonons. Each band edge is then moved as spin–orbit coupling moves it in r²SCAN."], "by_quantity": ["band gap, least direct gap: G₀W₀ from r²SCAN, plus r²SCAN's shift by spin–orbit coupling"], "in_general": "One step of many-body perturbation theory corrects the band edges, usually r²SCAN's. With elements beyond Ni, each then moves as spin–orbit coupling moves it in r²SCAN. Excitons and phonons are left out. On 23 heavy-atom crystals it missed measured gaps by 0.2 eV on average and 0.9 at worst, mostly too wide. Beyond those, CsF's was 0.8 too narrow. Copper's filled d levels make gaps about 1 eV too narrow, probably partly because our basis is incomplete. The DFT code calculates the quasiparticle levels, and r²SCAN's with and without the coupling. Our own scripts extrapolate the first in plane waves and k-points, interpolate them onto the crystal's denser bands, and add the coupling's effect.", "caveats": ["No parameter was fitted to measurement, but r²SCAN is G₀W₀'s usual start here because it came nearest to measured gaps in tests, which may have included this crystal."]}, "notes": ["G₀W₀ from r²SCAN, by the DFT code, on the structure that r²SCAN+rVV10 relaxed in the DFT code, with the screening's full dependence on frequency and without phonons. Each band edge is then moved as spin–orbit coupling moves it in r²SCAN."], "structure": {"cell": {"a": 17.515, "b": 9.339, "c": 9.889, "beta": 90.53}, "sites": [["Hg", "4e", 0.25, 0.25, 0], ["Hg", "4g", 0, 0.2382, 0], ["Hg", "4i", 0.2262, 0, 0.2842], ["Hg", "4i", 0.4723, 0, 0.7263], ["Hg", "8j", 0.1231, 0.224, 0.7044], ["Se", "8j", 0.0202, 0.232, 0.2535], ["Se", "8j", 0.2334, 0.268, 0.2538], ["Br", "4i", 0.1173, 0, 0.5057], ["Br", "4i", 0.1272, 0, 0.9764], ["Br", "4i", 0.3762, 0, 0.4718], ["Br", "4i", 0.3768, 0, 0.0259]], "relaxed_in": "r²SCAN+rVV10", "starting_structure": "a measured one from the Crystallography Open Database"}, "values": {"band_gap_by_G₀W₀_plus_r²SCAN's_shift_by_spin–orbit_coupling_in_eV": 2.65, "least_direct_gap_by_G₀W₀_plus_r²SCAN's_shift_by_spin–orbit_coupling_in_eV": 2.78, "excess_of_the_least_direct_gap_over_the_band_gap_by_G₀W₀_plus_r²SCAN's_shift_by_spin–orbit_coupling_in_eV": 0.13}, "notes_on_the_results": {"notes": ["Band gap in G₀W₀, with spin–orbit coupling: 2.65 eV, indirect, from the zone-boundary point k = (1, 0, 0) to Γ. The least direct gap is 2.78 eV, at Γ. Here k is in the reciprocal axes of the conventional cell. Without the coupling the band gap is 2.70 eV. The steps and the error that follow are of that gap.", "In r²SCAN without rVV10, G₀W₀'s two edge states lie 1.78 eV apart. With bare exact exchange in place of r²SCAN's exchange and correlation they would lie 7.9 eV apart, so screening takes back 5.2 eV. The quasiparticles' weights Z are 0.77 at the top and 0.80 at the bottom.", "Convergence: 8 k-points, with the screening and the empty bands cut off at 100 eV, give an unconverged 2.60 eV. Extrapolating the mesh, from 4 and 8 points, changes that by 0.00 eV. Extrapolating the basis, by runs with harder PAW files and cutoffs of up to 260 eV on a coarser mesh, and by a remainder that is fitted to higher cutoffs in small cells, changes it by +0.10 eV. The numerical error is about ±0.06 eV, mostly from the basis."], "on_the_method": {"caveats": ["The numerical error is about ±0.06 eV, mostly from the basis."], "uncertainty_of_the_calculation": {"band gap": "0.06 eV"}}}, "run_times": {"this_calculation": ["G₀W₀@r²SCAN quasiparticle energies with their ground state, 3 runs (28 atoms): from 44 s (1 k-point, 2,228 bands, 105 eV screening cutoff) to 89 s (4 k-points, 2,048 bands, 100 eV screening cutoff) on 16 vCPUs, summing to 3.3 min.", "G₀W₀@r²SCAN quasiparticle energies with their ground state, 2 runs (28 atoms): 2.4 min (2×2×2 k-mesh, 2,048 bands, 100 eV screening cutoff) and 3.5 min (1 k-point, 7,951 bands, 260 eV screening cutoff) on 60 vCPUs (AMD EPYC).", "G₀W₀@r²SCAN quasiparticle energies with their ground state (28 atoms, 1 k-point, 2,048 bands, 100 eV screening cutoff): 48 s on 4 vCPUs (AMD EPYC).", "r²SCAN single point (28 atoms, 18 k-points): 31 s on 4 vCPUs (AMD EPYC).", "r²SCAN single point (28 atoms, 50 k-points): 51 s on 16 vCPUs (Intel Xeon).", "r²SCAN single point with band energies, 2 runs (28 atoms, 18 k-points): 18 s (bands at 10 k-points) and 29 s (bands at 51 k-points) on 16 vCPUs.", "r²SCAN+SOC single point with band energies (28 atoms, 18 k-points, with a search for the band edges over many further k-points): 54 s on 16 vCPUs (AMD EPYC).", "Together these used 7.5 vCPU-hours."]}}